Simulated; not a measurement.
{"material": "amorphous Zr₀.₆Al₀.₄O₁.₈ on Ge", "family": "amorphous insulators on silicon, germanium and other cubic channels", "design": {"channel": "Ge", "host": "Zr", "guest": "Al", "share": 0.4, "nitrogen": 0}, "what": "one periodic stack of amorphous Zr₀.₆Al₀.₄O₁.₈ and Ge(001), with two interfaces", "formula": "Al18Zr27Ge88O97", "method": "A stack is periodic, with two abrupt interfaces on Ge(001), and has no native oxide, interlayer, hydrogen or fixed charge. The insulator has just enough extra anions to take the electrons of the faces' cut bonds. The insulator was melted and quenched between the faces by the learned potential PET-MAD, with every mass set to 25 u, under restraints that keep the channel whole, its back bonds free of anions, the anions apart and the film unpolarised. Then r²SCAN relaxed it for up to about eight steps at one k-point, with the channel's inner planes held, and lined up the two sides by the potentials at their atoms. The insulator's edges are medians over 6 cells of the glass alone, which PET-MAD quenched and r²SCAN relaxed. They are from PBE0 with 1/ε∞ of exact exchange, in one snapshot of PET-MAD's zero-point and 300 K vibrations. The channel's edges are HSE06's at r²SCAN's lattice, with the valence edge raised as spin–orbit coupling raises r²SCAN's. The code is our DFT code, but for the channel's lattice and spin–orbit shift and the glass's ε∞, which are VASP's.", "check_against_measurements": {"summary": "This method failed its check, against internal photoemission from one group on 12 channels and photoemission from seven groups on silicon. Between channels, a change in the insulator's conduction edge over the channel's valence edge was 0.68 eV off (root mean square), where 0.5 was allowed and predicting no change gives 0.70. A change of insulator was 0.69 eV off for electrons, against 0.64, and 0.87 for holes, against 0.92. Without silica, both were about twice as far off as predicting no change. Against internal photoemission, the conduction edges of insulators other than silica lay 0.5 eV too low on silicon, on average, and 0.5 eV too high on germanium. Barriers for holes were 0.7 eV too high on average, and Al₂O₃'s and HfO₂'s on silicon 0.9 to 2.3 eV too high. Nine of the alloy channels weren't compared, SiGe among them. The channel's gap, which the barrier for electrons subtracts, is unchecked, as are the density, the permittivity and the bonds.", "properties": {}}, "caveats": ["The potential feels no long-range field, and it sets where the ions near the interface end up, and so the interface's dipole. Melting eight pairs again in r²SCAN moved their mean barriers by up to 0.7 eV, and the standard errors leave that out.", "A stack has a gap if r²SCAN gives it over 0.3 eV at its one k-point. The others are averaged in, and the mean is unsound if they are the majority.", "By our own rule, a cell is partly crystallised if its cations' strongest Bragg peak is over half a perfect crystal's. Glassy ones have 0.15 to 0.4 of it, and some lie between.", "The hybrid's gaps of these glasses can miss those of real films by about 2 eV either way. Silica's is 9.9 eV against a measured 8.9 (Afanas'ev and Stesmans, 2000)."], "this_stack": {"electron_barrier_ev": 2.252, "hole_barrier_ev": 3.209, "r2scan_gap_at_one_k_point_ev": 0.611}, "mean_of_all_stacks": {"electron_barrier_ev": 2.466, "hole_barrier_ev": 2.996, "percent_with_a_gap": 80.0}, "partly_crystallised": false, "strongest_bragg_peak_of_the_cations": 0.198, "mean_atom_of_the_channel_faces": {"bonds_to_insulator_anions": 2.0, "bonds_to_insulator_cations": 0.062, "bonds_along_the_face": 0.0, "share_with_under_four_bonds": 0.062}, "largest_force_left_ev_angstrom": 0.136, "quench_ps": 13.8, "structure_from_learned_potential": {"lattice_angstrom": [[11.361, 0.0, 0.0], [0.0, 11.361, 0.0], [0.0, 0.0, 30.82]], "sites_fractional": [["Ge", 0.0525, 0.0554, 0.4621], ["Ge", 0.2622, 0.2531, 0.4525], ["Ge", 0.0492, 0.5196, 0.4639], ["Ge", 0.2459, 0.7413, 0.4698], ["Ge", 0.5296, 0.014, 0.4753], ["Ge", 0.7292, 0.2231, 0.4618], ["Ge", 0.468, 0.4535, 0.4687], ["Ge", 0.7734, 0.7762, 0.4542], ["Ge", 0.139, 0.3853, 0.4105], ["Ge", 0.3911, 0.113, 0.4173], ["Ge", 0.1358, 0.8823, 0.4207], ["Ge", 0.3845, 0.6252, 0.4224], ["Ge", 0.6175, 0.3666, 0.4176], ["Ge", 0.8873, 0.1322, 0.4162], ["Ge", 0.6325, 0.8979, 0.4139], ["Ge", 0.8857, 0.6176, 0.4202], ["Ge", 0.0038, 0.2596, 0.3689], ["Ge", 0.256, 0.9984, 0.3706], ["Ge", 0.0035, 0.7556, 0.3726], ["Ge", 0.2629, 0.5127, 0.3685], ["Ge", 0.5004, 0.2464, 0.3689], ["Ge", 0.7643, 0.0097, 0.3674], ["Ge", 0.5065, 0.7538, 0.3726], ["Ge", 0.7496, 0.4981, 0.3727], ["Ge", 0.125, 0.125, 0.3225], ["Ge", 0.375, 0.375, 0.3225], ["Ge", 0.125, 0.625, 0.3225], ["Ge", 0.375, 0.875, 0.3225], ["Ge", 0.625, 0.125, 0.3225], ["Ge", 0.875, 0.375, 0.3225], ["Ge", 0.625, 0.625, 0.3225], ["Ge", 0.875, 0.875, 0.3225], ["Ge", 0.0, 0.0, 0.2765], ["Ge", 0.25, 0.25, 0.2765], ["Ge", 0.0, 0.5, 0.2765], ["Ge", 0.25, 0.75, 0.2765], ["Ge", 0.5, 0.0, 0.2765], ["Ge", 0.75, 0.25, 0.2765], ["Ge", 0.5, 0.5, 0.2765], ["Ge", 0.75, 0.75, 0.2765], ["Ge", 0.125, 0.375, 0.2304], ["Ge", 0.375, 0.125, 0.2304], ["Ge", 0.125, 0.875, 0.2304], ["Ge", 0.375, 0.625, 0.2304], ["Ge", 0.625, 0.375, 0.2304], ["Ge", 0.875, 0.125, 0.2304], ["Ge", 0.625, 0.875, 0.2304], ["Ge", 0.875, 0.625, 0.2304], ["Ge", 0.0, 0.25, 0.1843], ["Ge", 0.25, 0.0, 0.1843], ["Ge", 0.0, 0.75, 0.1843], ["Ge", 0.25, 0.5, 0.1843], ["Ge", 0.5, 0.25, 0.1843], ["Ge", 0.75, 0.0, 0.1843], ["Ge", 0.5, 0.75, 0.1843], ["Ge", 0.75, 0.5, 0.1843], ["Ge", 0.125, 0.125, 0.1382], ["Ge", 0.375, 0.375, 0.1382], ["Ge", 0.125, 0.625, 0.1382], ["Ge", 0.375, 0.875, 0.1382], ["Ge", 0.625, 0.125, 0.1382], ["Ge", 0.875, 0.375, 0.1382], ["Ge", 0.625, 0.625, 0.1382], ["Ge", 0.875, 0.875, 0.1382], ["Ge", 0.997, 0.0032, 0.0912], ["Ge", 0.2513, 0.2467, 0.0905], ["Ge", 0.0005, 0.4941, 0.0942], ["Ge", 0.256, 0.7463, 0.0961], ["Ge", 0.5041, 0.9979, 0.0906], ["Ge", 0.7505, 0.2534, 0.0906], ["Ge", 0.5044, 0.5007, 0.0899], ["Ge", 0.7464, 0.7542, 0.0897], ["Ge", 0.1193, 0.3688, 0.0469], ["Ge", 0.3774, 0.1204, 0.0442], ["Ge", 0.127, 0.8651, 0.054], ["Ge", 0.3813, 0.636, 0.0473], ["Ge", 0.6341, 0.3832, 0.0416], ["Ge", 0.8802, 0.136, 0.0436], ["Ge", 0.6312, 0.8854, 0.039], ["Ge", 0.8756, 0.6191, 0.0509], ["Ge", 0.9772, 0.2806, 0.9935], ["Ge", 0.2465, 0.9782, 0.0059], ["Ge", 0.0316, 0.7132, 0.0109], ["Ge", 0.2402, 0.5116, 0.0117], ["Ge", 0.5348, 0.2223, 0.0022], ["Ge", 0.7583, 0.0246, 0.9923], ["Ge", 0.4676, 0.7892, 0.9971], ["Ge", 0.775, 0.5046, 0.9951], ["Al", 0.7638, 0.4189, 0.8712], ["O", 0.2138, 0.3942, 0.6411], ["O", 0.0515, 0.6374, 0.8776], ["O", 0.9634, 0.7635, 0.9638], ["O", 0.4855, 0.8216, 0.5849], ["Zr", 0.3419, 0.8005, 0.9026], ["O", 0.1577, 0.1627, 0.4809], ["O", 0.5307, 0.8574, 0.4887], ["O", 0.3094, 0.3692, 0.7646], ["O", 0.6342, 0.1259, 0.4936], ["O", 0.8614, 0.5409, 0.8772], ["Al", 0.3431, 0.6549, 0.7976], ["Zr", 0.0814, 0.5018, 0.6457], ["O", 0.8607, 0.9582, 0.5821], ["O", 0.2891, 0.2109, 0.8185], ["O", 0.5683, 0.3314, 0.5989], ["O", 0.7848, 0.7027, 0.6102], ["O", 0.1282, 0.0242, 0.974], ["Zr", 0.8785, 0.4447, 0.7213], ["O", 0.1407, 0.6321, 0.486], ["Zr", 0.6027, 0.6457, 0.9022], ["O", 0.9178, 0.1007, 0.8737], ["O", 0.1276, 0.4172, 0.8344], ["O", 0.8295, 0.9846, 0.8118], ["O", 0.2562, 0.725, 0.8421], ["O", 0.8547, 0.2696, 0.7484], ["O", 0.3794, 0.9533, 0.855], ["Zr", 0.0449, 0.2822, 0.8818], ["O", 0.828, 0.8242, 0.5027], ["O", 0.6879, 0.1201, 0.605], ["Al", 0.9757, 0.8772, 0.7049], ["Zr", 0.1271, 0.8092, 0.6105], ["O", 0.5821, 0.9194, 0.7195], ["O", 0.5769, 0.5581, 0.6104], ["Zr", 0.4108, 0.3481, 0.8281], ["O", 0.3432, 0.8817, 0.974], ["O", 0.0145, 0.5836, 0.7021], ["O", 0.151, 0.129, 0.8883], ["O", 0.6188, 0.2426, 0.6852], ["O", 0.6445, 0.1292, 0.9743], ["O", 0.8844, 0.4017, 0.9783], ["Al", 0.4358, 0.8636, 0.5332], ["O", 0.7408, 0.7814, 0.8909], ["O", 0.4458, 0.4469, 0.6907], ["O", 0.2523, 0.6065, 0.7481], ["Zr", 0.6615, 0.057, 0.6706], ["Al", 0.1329, 0.3247, 0.7821], ["O", 0.5595, 0.3888, 0.7934], ["Al", 0.8422, 0.1067, 0.6022], ["O", 0.7207, 0.081, 0.7355], ["O", 0.3584, 0.205, 0.5851], ["O", 0.0454, 0.6738, 0.7935], ["Zr", 0.2211, 0.5224, 0.8828], ["O", 0.5301, 0.4888, 0.5185], ["Al", 0.8167, 0.551, 0.6106], ["O", 0.4986, 0.1716, 0.777], ["O", 0.1129, 0.4106, 0.9157], ["Zr", 0.7215, 0.9102, 0.7626], ["O", 0.9191, 0.2246, 0.5816], ["O", 0.489, 0.7472, 0.8623], ["Zr", 0.8904, 0.6938, 0.9113], ["O", 0.5265, 0.5205, 0.933], ["Zr", 0.2606, 0.2287, 0.6358], ["O", 0.0243, 0.0174, 0.7253], ["Zr", 0.8968, 0.3674, 0.5483], ["O", 0.6096, 0.6536, 0.6893], ["O", 0.1102, 0.1428, 0.6456], ["Zr", 0.5211, 0.1497, 0.5799], ["O", 0.6543, 0.0748, 0.8865], ["O", 0.9757, 0.8465, 0.6494], ["O", 0.2614, 0.9174, 0.6166], ["O", 0.7798, 0.482, 0.66], ["O", 0.7548, 0.4736, 0.5661], ["Al", 0.3642, 0.4926, 0.735], ["O", 0.2929, 0.647, 0.9219], ["Zr", 0.6442, 0.5513, 0.7831], ["Al", 0.4263, 0.4068, 0.938], ["O", 0.8892, 0.341, 0.8462], ["O", 0.7045, 0.3272, 0.9084], ["O", 0.7016, 0.8868, 0.6456], ["Zr", 0.331, 0.183, 0.746], ["O", 0.0555, 0.2097, 0.8139], ["O", 0.0333, 0.8065, 0.5586], ["Zr", 0.883, 0.1636, 0.808], ["O", 0.5069, 0.7676, 0.9425], ["O", 0.4664, 0.5912, 0.7617], ["Zr", 0.5991, 0.4225, 0.663], ["O", 0.1635, 0.6531, 0.6316], ["Al", 0.5987, 0.457, 0.5665], ["O", 0.1476, 0.228, 0.7353], ["Al", 0.142, 0.9517, 0.7538], ["O", 0.5961, 0.9623, 0.8162], ["Zr", 0.9728, 0.521, 0.8213], ["O", 0.6863, 0.4323, 0.73], ["O", 0.9945, 0.2073, 0.9436], ["O", 0.8498, 0.8375, 0.7306], ["O", 0.8402, 0.9877, 0.9449], ["Zr", 0.5984, 0.7267, 0.6308], ["O", 0.178, 0.8981, 0.894], ["O", 0.274, 0.0225, 0.765], ["Al", 0.6069, 0.2126, 0.91], ["O", 0.1073, 0.9435, 0.8097], ["Al", 0.479, 0.8645, 0.8237], ["O", 0.346, 0.3867, 0.8907], ["O", 0.7896, 0.3032, 0.5041], ["O", 0.6533, 0.5313, 0.8503], ["O", 0.6413, 0.7413, 0.7761], ["Al", 0.1053, 0.6587, 0.7398], ["O", 0.0239, 0.4306, 0.7654], ["O", 0.9868, 0.022, 0.5108], ["O", 0.9539, 0.8603, 0.8832], ["O", 0.9844, 0.3565, 0.6786], ["O", 0.4937, 0.2674, 0.9488], ["O", 0.3614, 0.1821, 0.6847], ["Al", 0.4098, 0.9061, 0.6264], ["O", 0.9604, 0.4994, 0.5986], ["O", 0.0166, 0.4334, 0.5087], ["O", 0.8272, 0.5393, 0.7813], ["Zr", 0.656, 0.2574, 0.7511], ["O", 0.4457, 0.7984, 0.6653], ["O", 0.5071, 0.2227, 0.8634], ["O", 0.3997, 0.7988, 0.7807], ["Al", 0.9306, 0.8992, 0.5349], ["Al", 0.8364, 0.847, 0.6217], ["O", 0.3285, 0.4215, 0.9803], ["O", 0.1117, 0.8141, 0.727], ["O", 0.3484, 0.5247, 0.8304], ["Zr", 0.2377, 0.0509, 0.8382], ["Zr", 0.035, 0.0155, 0.9195], ["O", 0.3568, 0.3471, 0.4846], ["Zr", 0.0922, 0.7906, 0.8448], ["O", 0.4951, 0.0368, 0.6321], ["O", 0.3004, 0.8005, 0.5187], ["Zr", 0.5067, 0.7615, 0.7259], ["O", 0.8544, 0.0958, 0.6606], ["O", 0.709, 0.1999, 0.8136], ["O", 0.7513, 0.6058, 0.9506], ["Zr", 0.7844, 0.961, 0.8764], ["Al", 0.5799, 0.1181, 0.8289], ["O", 0.4603, 0.0254, 0.5327], ["Zr", 0.0013, 0.181, 0.691], ["O", 0.1337, 0.6102, 0.9888]]}, "structure_after_r2scan": {"lattice_angstrom": [[11.361, 0.0, 0.0], [0.0, 11.361, 0.0], [0.0, 0.0, 30.82]], "sites_fractional": [["Ge", 0.0481, 0.051, 0.4617], ["Ge", 0.2561, 0.2514, 0.4489], ["Ge", 0.042, 0.5173, 0.4627], ["Ge", 0.2396, 0.7398, 0.4655], ["Ge", 0.5295, 0.0099, 0.4697], ["Ge", 0.7251, 0.2224, 0.457], ["Ge", 0.4613, 0.4525, 0.4646], ["Ge", 0.7672, 0.7753, 0.4505], ["Ge", 0.1329, 0.3853, 0.4094], ["Ge", 0.3854, 0.1099, 0.4168], ["Ge", 0.1307, 0.881, 0.4193], ["Ge", 0.38, 0.6244, 0.4209], ["Ge", 0.6119, 0.3646, 0.4151], ["Ge", 0.8859, 0.1303, 0.4157], ["Ge", 0.6285, 0.8962, 0.4102], ["Ge", 0.8808, 0.6132, 0.4192], ["Ge", 0.0015, 0.2571, 0.3678], ["Ge", 0.2524, 0.9966, 0.3692], ["Ge", 0.9996, 0.7537, 0.3718], ["Ge", 0.2601, 0.5108, 0.3675], ["Ge", 0.4952, 0.2422, 0.3676], ["Ge", 0.7644, 0.0089, 0.3662], ["Ge", 0.5036, 0.7512, 0.3707], ["Ge", 0.7464, 0.4956, 0.3711], ["Ge", 0.125, 0.125, 0.3225], ["Ge", 0.375, 0.375, 0.3225], ["Ge", 0.125, 0.625, 0.3225], ["Ge", 0.375, 0.875, 0.3225], ["Ge", 0.625, 0.125, 0.3225], ["Ge", 0.875, 0.375, 0.3225], ["Ge", 0.625, 0.625, 0.3225], ["Ge", 0.875, 0.875, 0.3225], ["Ge", 0.0, 0.0, 0.2765], ["Ge", 0.25, 0.25, 0.2765], ["Ge", 0.0, 0.5, 0.2765], ["Ge", 0.25, 0.75, 0.2765], ["Ge", 0.5, 0.0, 0.2765], ["Ge", 0.75, 0.25, 0.2765], ["Ge", 0.5, 0.5, 0.2765], ["Ge", 0.75, 0.75, 0.2765], ["Ge", 0.125, 0.375, 0.2304], ["Ge", 0.375, 0.125, 0.2304], ["Ge", 0.125, 0.875, 0.2304], ["Ge", 0.375, 0.625, 0.2304], ["Ge", 0.625, 0.375, 0.2304], ["Ge", 0.875, 0.125, 0.2304], ["Ge", 0.625, 0.875, 0.2304], ["Ge", 0.875, 0.625, 0.2304], ["Ge", 0.0, 0.25, 0.1843], ["Ge", 0.25, 0.0, 0.1843], ["Ge", 0.0, 0.75, 0.1843], ["Ge", 0.25, 0.5, 0.1843], ["Ge", 0.5, 0.25, 0.1843], ["Ge", 0.75, 0.0, 0.1843], ["Ge", 0.5, 0.75, 0.1843], ["Ge", 0.75, 0.5, 0.1843], ["Ge", 0.125, 0.125, 0.1382], ["Ge", 0.375, 0.375, 0.1382], ["Ge", 0.125, 0.625, 0.1382], ["Ge", 0.375, 0.875, 0.1382], ["Ge", 0.625, 0.125, 0.1382], ["Ge", 0.875, 0.375, 0.1382], ["Ge", 0.625, 0.625, 0.1382], ["Ge", 0.875, 0.875, 0.1382], ["Ge", 0.994, 0.0045, 0.0916], ["Ge", 0.247, 0.2491, 0.0905], ["Ge", 0.9967, 0.4957, 0.094], ["Ge", 0.2521, 0.749, 0.0958], ["Ge", 0.4997, 0.9999, 0.0903], ["Ge", 0.7466, 0.2553, 0.0907], ["Ge", 0.5, 0.5037, 0.0899], ["Ge", 0.7428, 0.7554, 0.0901], ["Ge", 0.1115, 0.3682, 0.0461], ["Ge", 0.3686, 0.1195, 0.0434], ["Ge", 0.1189, 0.8643, 0.0532], ["Ge", 0.3719, 0.6347, 0.0462], ["Ge", 0.6253, 0.3824, 0.041], ["Ge", 0.8724, 0.1345, 0.0432], ["Ge", 0.6215, 0.8835, 0.038], ["Ge", 0.8698, 0.6202, 0.0504], ["Ge", 0.9655, 0.2788, 0.9929], ["Ge", 0.2363, 0.9778, 0.0051], ["Ge", 0.0226, 0.7144, 0.009], ["Ge", 0.2281, 0.5134, 0.0108], ["Ge", 0.5226, 0.223, 0.0014], ["Ge", 0.743, 0.0268, 0.9928], ["Ge", 0.4548, 0.7884, 0.9964], ["Ge", 0.7675, 0.5013, 0.996], ["Al", 0.7386, 0.415, 0.8704], ["O", 0.1841, 0.3887, 0.6383], ["O", 0.0281, 0.6294, 0.8766], ["O", 0.9547, 0.7644, 0.9615], ["O", 0.463, 0.8223, 0.5834], ["Zr", 0.3211, 0.7973, 0.9024], ["O", 0.1501, 0.1636, 0.4776], ["O", 0.529, 0.8583, 0.4884], ["O", 0.2815, 0.3631, 0.763], ["O", 0.6331, 0.1215, 0.487], ["O", 0.8354, 0.5374, 0.876], ["Al", 0.3147, 0.6485, 0.796], ["Zr", 0.0534, 0.4971, 0.6456], ["O", 0.8379, 0.9566, 0.5794], ["O", 0.262, 0.2038, 0.8171], ["O", 0.5411, 0.328, 0.5962], ["O", 0.7591, 0.6987, 0.6071], ["O", 0.1186, 0.0203, 0.9718], ["Zr", 0.8502, 0.4401, 0.7208], ["O", 0.1349, 0.6311, 0.4823], ["Zr", 0.5816, 0.6427, 0.9013], ["O", 0.8935, 0.0957, 0.873], ["O", 0.1007, 0.4103, 0.8335], ["O", 0.799, 0.98, 0.8118], ["O", 0.2325, 0.721, 0.8401], ["O", 0.8275, 0.2624, 0.7469], ["O", 0.353, 0.9462, 0.8532], ["Zr", 0.0192, 0.2745, 0.8809], ["O", 0.8304, 0.8349, 0.4954], ["O", 0.6615, 0.1144, 0.6035], ["Al", 0.9437, 0.8728, 0.7046], ["Zr", 0.1008, 0.8062, 0.6135], ["O", 0.558, 0.9099, 0.7167], ["O", 0.556, 0.5533, 0.6082], ["Zr", 0.3847, 0.3406, 0.8269], ["O", 0.3294, 0.8787, 0.9729], ["O", 0.9836, 0.5787, 0.702], ["O", 0.124, 0.1212, 0.8861], ["O", 0.5916, 0.2392, 0.6837], ["O", 0.6303, 0.1294, 0.9729], ["O", 0.8735, 0.3988, 0.9763], ["Al", 0.426, 0.8696, 0.5305], ["O", 0.7207, 0.7751, 0.8908], ["O", 0.4168, 0.4437, 0.6884], ["O", 0.2235, 0.6005, 0.7462], ["Zr", 0.6351, 0.0513, 0.6691], ["Al", 0.1047, 0.3192, 0.7813], ["O", 0.5312, 0.3838, 0.7919], ["Al", 0.8157, 0.1043, 0.6006], ["O", 0.6911, 0.0752, 0.7338], ["O", 0.3272, 0.1942, 0.585], ["O", 0.0186, 0.6687, 0.7927], ["Zr", 0.1977, 0.5148, 0.8821], ["O", 0.5188, 0.4905, 0.515], ["Al", 0.7903, 0.5465, 0.609], ["O", 0.4706, 0.1673, 0.7753], ["O", 0.0911, 0.4021, 0.9146], ["Zr", 0.6916, 0.9052, 0.762], ["O", 0.8908, 0.2228, 0.5793], ["O", 0.466, 0.7415, 0.861], ["Zr", 0.8702, 0.688, 0.9121], ["O", 0.5096, 0.5153, 0.9319], ["Zr", 0.2279, 0.2219, 0.6348], ["O", 0.9928, 0.0121, 0.7252], ["Zr", 0.8797, 0.3674, 0.5461], ["O", 0.5819, 0.6465, 0.6869], ["O", 0.0769, 0.1366, 0.6451], ["Zr", 0.4932, 0.147, 0.5802], ["O", 0.6287, 0.0662, 0.885], ["O", 0.9446, 0.8448, 0.6489], ["O", 0.2356, 0.9142, 0.6176], ["O", 0.7536, 0.4784, 0.6584], ["O", 0.7335, 0.4674, 0.564], ["Al", 0.3358, 0.4866, 0.7334], ["O", 0.2725, 0.6429, 0.9192], ["Zr", 0.6167, 0.5458, 0.7824], ["Al", 0.4084, 0.4022, 0.9368], ["O", 0.8627, 0.3356, 0.8451], ["O", 0.6798, 0.3198, 0.9062], ["O", 0.676, 0.8818, 0.6426], ["Zr", 0.3027, 0.1778, 0.7446], ["O", 0.028, 0.2035, 0.8124], ["O", 0.0106, 0.8006, 0.561], ["Zr", 0.8549, 0.1582, 0.8082], ["O", 0.4889, 0.7628, 0.9412], ["O", 0.4384, 0.5847, 0.7598], ["Zr", 0.572, 0.4211, 0.662], ["O", 0.1358, 0.6499, 0.6345], ["Al", 0.5772, 0.4525, 0.5643], ["O", 0.1192, 0.2235, 0.7341], ["Al", 0.1125, 0.9462, 0.7527], ["O", 0.5633, 0.9576, 0.8128], ["Zr", 0.9469, 0.5159, 0.8207], ["O", 0.6584, 0.4284, 0.7286], ["O", 0.9752, 0.2009, 0.9431], ["O", 0.8193, 0.8306, 0.7302], ["O", 0.8214, 0.9841, 0.945], ["Zr", 0.5734, 0.7232, 0.6287], ["O", 0.1551, 0.8918, 0.8928], ["O", 0.2447, 0.017, 0.763], ["Al", 0.5834, 0.2044, 0.9088], ["O", 0.0812, 0.9348, 0.8084], ["Al", 0.4511, 0.8566, 0.8217], ["O", 0.3273, 0.3831, 0.8894], ["O", 0.7826, 0.3078, 0.4986], ["O", 0.6277, 0.5256, 0.8491], ["O", 0.6125, 0.7351, 0.7748], ["Al", 0.0765, 0.6545, 0.7389], ["O", 0.9958, 0.4248, 0.7648], ["O", 0.9923, 0.0187, 0.5122], ["O", 0.9309, 0.8553, 0.8824], ["O", 0.9551, 0.3522, 0.6778], ["O", 0.4733, 0.2619, 0.948], ["O", 0.3315, 0.1794, 0.6833], ["Al", 0.3847, 0.9019, 0.6255], ["O", 0.9361, 0.4986, 0.5978], ["O", 0.0052, 0.4355, 0.5084], ["O", 0.7996, 0.5329, 0.781], ["Zr", 0.6284, 0.252, 0.7495], ["O", 0.4193, 0.7914, 0.6633], ["O", 0.481, 0.2149, 0.8623], ["O", 0.3724, 0.7918, 0.7786], ["Al", 0.9207, 0.901, 0.5343], ["Al", 0.8104, 0.8436, 0.6185], ["O", 0.3071, 0.4212, 0.977], ["O", 0.082, 0.8095, 0.7249], ["O", 0.3186, 0.5175, 0.8282], ["Zr", 0.2111, 0.0432, 0.8367], ["Zr", 0.015, 0.0087, 0.9205], ["O", 0.3507, 0.3467, 0.4804], ["Zr", 0.0687, 0.7839, 0.8447], ["O", 0.4695, 0.0321, 0.6323], ["O", 0.2938, 0.8065, 0.5127], ["Zr", 0.4793, 0.7539, 0.7238], ["O", 0.8264, 0.0917, 0.659], ["O", 0.6804, 0.1931, 0.8117], ["O", 0.7376, 0.6018, 0.9515], ["Zr", 0.7638, 0.9557, 0.8773], ["Al", 0.5526, 0.111, 0.8276], ["O", 0.4517, 0.0301, 0.5303], ["Zr", 0.9705, 0.1767, 0.6913], ["O", 0.1205, 0.6087, 0.9865]]}, "definitions": "The barrier for holes is the channel's valence edge less the insulator's, and that for electrons is the insulator's conduction edge less the channel's. By our own rule, the glass's valence edge passes over one filled level for every 20 anions, which in oxides usually puts it 0.2 to 0.7 eV under the highest, and with nitrogen can put it further. Its conduction edge passes over up to as many empty levels that are spread over fewer than ten atoms.", "run_times": ["r²SCAN and HSE06 on the channel's crystal in our DFT code (8 atoms): 44 s on 16 vCPUs (Intel Xeon).", "melt, quench and vibrations of the glass with PET-MAD, 6 runs (112 atoms): 2,454 to 3,212 s each on 4 vCPUs (AMD EPYC).", "r²SCAN relaxation of the glass in our DFT code, 6 runs (112 atoms): 98 to 473 s each on 16 vCPUs (AMD EPYC, Intel Xeon).", "levels of the glass in our DFT code, once with HSE06 and twice with dielectric-dependent PBE0, 6 runs (112 atoms): 279 to 484 s each on 16 vCPUs (AMD EPYC, Intel Xeon).", "melt and quench of the insulator on the channel with PET-MAD, 10 runs (230 atoms): 677 to 2,663 s each on 16 vCPUs (AMD EPYC, Intel Xeon).", "r²SCAN relaxation of the stack in our DFT code, 10 runs (230 atoms): 258 to 443 s each on 16 vCPUs (AMD EPYC, Intel Xeon)."]}